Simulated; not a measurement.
{"formula": "BaCrSeO6", "space_group": "C2", "property": "magnetocrystalline anisotropy and orbital moments", "method": {"name": "r²SCAN with spin–orbit coupling, in the projected form, by second variation", "program": "dft", "known_error": "Our tests hardly cover such a crystal, and so don't give its error. r²SCAN has no unique form for spins that can tilt. On 60 random magnets with small cells, in the DFT code but with older PAW data and coarser k-meshes, the spin–orbit part in its multicollinear form, which we trust less, differed from the projected form's by a median of 21%, and had the other sign for 6. In the projected form, second variation came within 10% of self-consistent runs for 56 of the 58 of those that had both."}, "notes": ["These values belong to the calculated collinear order, which may well not be the real one, and another order would have others.", "In the calculated order, spins are opposed in half of the Cr–Cr pairs at 4.94 Å and in all at 5.05 Å. The real crystal's pattern can be another.", "The anisotropy is for 0 K, and includes the dipolar energy. We haven't tested the orbital moments against measurements.", "An element's sites are numbered as they come in the structure.", "The remaining notes are on the crystal's structure and ground state.", "r²SCAN can choose the wrong magnetic order, or give one to a crystal that really has none."], "caution": "Some of these results are doubtful; see the notes after them.", "values": {"anisotropy_constant_MJ_per_m3": 0.04, "anisotropy_energy_meV_per_magnetic_atom": 0.031, "easy_axis": "[0.34 0.05 1]", "hard_axis": "[1 0.01 −0.24]", "direction_is_clear_of_the_known_error": false, "orbital_moments_μB": {"spins along [0.34 0.05 1]": {"Cr": -0.029}, "spins along [−0.05 1 −0.10]": {"Cr": -0.025}}}, "structure": {"cell": {"a": 5.05, "b": 8.49, "c": 5.776, "beta": 91.51}, "sites": [["Ba", "2a", 0, 0, 0], ["Cr", "2b", 0, 0.6727, 0.5], ["Se", "2b", 0, 0.3296, 0.5], ["O", "4c", 0.1106, 0.4887, 0.68], ["O", "4c", 0.183, 0.1935, 0.6797], ["O", "4c", 0.2078, 0.8007, 0.6839]], "relaxed_in": "r²SCAN", "starting_structure": "a calculated one from the Alexandria database"}, "ground_state": {"method": "r²SCAN", "program": "dft", "energy_above_hull_meV_per_atom": 149, "magnetic_order": "antiferromagnetic"}, "notes_on_the_results": {"notes": ["These values may be far off, even in sign, since it is an insulator whose Cr has 2 of one spin's d orbitals, and none of the other's, over 80% full.", "Spin–orbit coupling is added to the collinear state by second variation. In r²SCAN the spin moments within atomic spheres are Cr ±1.59, O3 ±0.05 μB. Without spin–orbit coupling, and on a rough k-mesh, the gap is about 1.0 eV.", "The easiest direction comes out as [0.34 0.05 1]. Spins along [−0.05 1 −0.10] cost 0.0309 meV per magnetic atom more, and along [1 0.01 −0.24], the hardest, 0.1957. The barrier between the first two is K = 0.040 MJ/m³. K is less than semilocal functionals usually miss by in an insulator, so which direction is easier isn't settled. The order has less symmetry than the crystal, and this is for the domain whose spins are reversed by the shortest step along [1 −1 0] and kept by that along [110].", "In meV per magnetic atom, the energy along [−0.05 1 −0.10] less that along [0.34 0.05 1] is made of +0.0320 from spin–orbit coupling in second variation and −0.0011 from the dipolar fields between the atoms (without a sample's shape). Half the change in each element's spin–orbit energy is Ba +0.0021, Cr +0.0384, Se +0.0007, O −0.0091. That splits what two elements cause together equally between them, and would add up to the first part if second order were exact.", "Orbital moments are means over a site's atoms, projected on orthogonalised (Löwdin) atomic orbitals, in second variation, and positive where parallel to the atom's spin.", "The dipolar part is summed over the spin density of the run without spin–orbit coupling. It leaves out each atom's field on itself, taking an atom to be all the points that lie nearest to it. With touching spheres as the atoms, it would be +0.0011 meV per magnetic atom, in place of −0.0011.", "In its projected form, r²SCAN sees the spin density only along the direction that is being tested, so a tilt of the spins away from that direction has no exchange field.", "The finest k-mesh has 576 points, with a smearing of 0.05 eV. The directions are compared by their free energies at that smearing. The PAW data and the cutoff, of 594 eV, are the defaults of the DFT code.", "The remaining notes are on the crystal's structure and ground state.", "Without a U, the gap in r²SCAN of a compound with moments on an open d shell can be several times too narrow."]}, "run_times": {"this_property": ["r²SCAN single point (18 atoms, 72 k-points, spin-polarised): 26 s on 8 vCPUs (Intel Xeon).", "NumPy and SciPy, dipolar sum over the spin density: 6 s on 8 vCPUs (Intel Xeon).", "r²SCAN single point with force-theorem magnetic anisotropy, continued from the converged state (18 atoms, 72 k-points, 576-point k-mesh for the non-self-consistent bands, spin-polarised): 7.5 min on 8 vCPUs (Intel Xeon).", "Together these used 64 vCPU-minutes."]}}